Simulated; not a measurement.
{"formula": "Ca2YZn4Si4", "space_group": "Immm", "property": "electric field gradients and quadrupole couplings", "method": {"name": "r²SCAN", "program": "dft", "known_error": "In our tests on 74 crystals, 83 quadrupole couplings of various elements lay typically 10% from the measured ones, and within 25% four times in five, though small ones can be far off."}, "notes": ["The gradients are for atoms at rest. Vzz is the tensor's principal value of largest size. A coupling is the size of eQVzz/h, for the isotope's tabulated quadrupole moment Q (Stone, IAEA, INDC(NDS)-0833, 2021). A site's number counts its element's sites in the structure's order."], "caution": "Some of these results are doubtful; see the notes after them.", "values": {"sites": {"Ca": {"Vzz_1e21_V_per_m2": 0.68, "asymmetry": 0.87, "isotope": "43Ca", "quadrupole_coupling_size_MHz": 0.676, "highest_NQR_line_MHz": 0.133}, "Y": {"Vzz_1e21_V_per_m2": -1.86, "asymmetry": 0.46}, "Zn1": {"Vzz_1e21_V_per_m2": 3.46, "asymmetry": 0.41, "Vzz_axis": "along a", "isotope": "67Zn", "quadrupole_coupling_size_MHz": 10.2, "highest_NQR_line_MHz": 2.97}, "Zn2": {"Vzz_1e21_V_per_m2": -2.86, "asymmetry": 0.14, "Vzz_axis": "along c", "isotope": "67Zn", "quadrupole_coupling_size_MHz": 8.43, "highest_NQR_line_MHz": 2.52}, "Si1": {"Vzz_1e21_V_per_m2": 0.05, "asymmetry": 0.94}, "Si2": {"Vzz_1e21_V_per_m2": 0.95, "asymmetry": 0.85}}}, "structure": {"cell": {"a": 4.117, "b": 4.11, "c": 24.719}, "sites": [["Ca", "4i", 0, 0, 0.3545], ["Y", "2b", 0, 0.5, 0.5], ["Zn", "4i", 0, 0, 0.0946], ["Zn", "4j", 0.5, 0, 0.2503], ["Si", "4i", 0, 0, 0.1911], ["Si", "4j", 0.5, 0, 0.4531]], "relaxed_in": "r²SCAN", "starting_structure": "a calculated one from the Open Quantum Materials Database"}, "ground_state": {"method": "r²SCAN", "program": "dft", "energy_above_hull_meV_per_atom": 5, "magnetic_order": "none"}, "notes_on_the_results": {"notes": ["At Ca, Y, Si1 and Si2, a coarser mesh of k-points may change the gradient by up to a quarter, or by 0.04 × 10²¹ V/m² where it is small.", "Where the asymmetry is near 1, Vzz's sign and axis say little."]}, "run_times": {"this_property": ["r²SCAN single point with electric field gradients, 2 runs (11 atoms): 10 s (560 k-points) and 15 s (960 k-points) on 16 vCPUs (AMD EPYC)."]}}